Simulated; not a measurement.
{"formula": "BaYCo4P4", "space_group": "P4/mmm", "property": "relaxed structure and formation energy", "method": {"name": "r²SCAN", "program": "dft", "known_error": "On magnetic metals in our tests, it missed measured formation enthalpies by 0.08 eV per atom and volumes by 2% on average. Its competing phases and elements may have used any of our builds. Put on one zero, their energies agreed within 0.13 meV per atom in nine of ten, but about one magnetic run in fifty ended in another state."}, "notes": ["A learned potential took the relaxation's first steps, and DFT finished it. No distortion of lower symmetry was looked for, except any that an order of spins or orbitals brings, so the crystal may be unstable against one.", "The hull is built from a list of measured and predicted phases of these elements, in the same method. Most of those were relaxed by a learned potential and then loosely by DFT, which in a few left the potential's cell as it was.", "In our tests the cohesive energies of 22 transition metals missed by 0.4 eV per atom on average, and a compound carries its elements' errors in proportion.", "The states at the Fermi level are averaged over about 0.1 eV.", "A label such as P1 counts that element's sites, in the structure's order.", "Our list of phases has no other structure of this formula, so none was compared.", "r²SCAN puts the magnetic metals Cr, Fe and Co too low in energy beside many of their compounds, so one that has been made can seem unstable, most of all where that element is among its competing phases. In our tests, the formation energies of CoSb, Co₂P, Zr₂Co, HfCo₂, FeGe, FeSi and Cr₃Si lay about 0.1 to 0.2 eV per atom above measured ones, but those of Pt's alloys with Cr or Fe (CrPt₃, FePt, FePt₃ and Fe₃Pt) lay about as far below.", "r²SCAN can give a metal moments that are too large, or that the real one lacks, and can choose the wrong order."], "caution": "Some of these results are doubtful; see the notes after them.", "values": {"formation_energy_eV_per_atom": -0.931, "energy_above_hull_meV_per_atom": 15, "cohesive_energy_eV_per_atom": 4.79, "band_gap_eV": 0.0, "states_at_fermi_level_per_eV_per_atom": 0.45, "unenhanced_sommerfeld_coefficient_mJ_per_K2_per_mol_of_atoms": 1.05, "density_g_per_cm3": 6.12, "volume_Å3_per_atom": 15.89, "magnetic_order": "ferromagnetic", "kind_of_order_is_decided_in_this_method": false, "net_moment_μB_per_formula_unit": 3.04, "dimensions_of_bonding": 3, "is_polar": false, "nearest_neighbours_Å": {"Co–P": 2.2, "Y–P": 2.98, "Ba–P": 3.34}, "neighbours": {"Ba": "8 P at 3.34 Å [BaP₈ cube]", "Y": "8 P at 2.98 Å and 8 Co at 3.03 Å [2 more P at 3.46 Å]", "Co": "4 P (2 at 2.20 and 2 at 2.22 Å), 4 Co at 2.71 Å and 2 Y at 3.03 Å [CoP₄ tetrahedron, angles 104 to 121°]", "P1": "4 Co at 2.20 Å, 1 P at 2.52 Å and 4 Y at 2.98 Å", "P2": "4 Co at 2.22 Å and 4 Ba at 3.34 Å"}, "shortest_distances_of_other_pairs_Å": {"Ba–Co": 3.63, "Ba–Ba": 3.83, "Y–Y": 3.83}, "lowest_mixture_of_other_formulas": [{"formula": "BaCo2P2", "space_group": "I4/mmm", "share_of_atoms": 0.5, "formation_energy_eV_per_atom": -0.859, "structure_is_by_analogy": true}, {"formula": "YCo2P2", "space_group": "I4/mmm", "share_of_atoms": 0.5, "formation_energy_eV_per_atom": -1.033, "structure_is_by_analogy": true}], "energy_above_that_mixture_meV_per_atom": 15}, "structure": {"cell": {"a": 3.825, "c": 10.856}, "sites": [["Ba", "1a", 0, 0, 0], ["Y", "1d", 0.5, 0.5, 0.5], ["Co", "4i", 0, 0.5, 0.2841], ["P", "2g", 0, 0, 0.3842], ["P", "2h", 0.5, 0.5, 0.1809]], "relaxed_in": "r²SCAN", "before_relaxation": {"source": "a calculated one, made by putting other elements into a structure from the Materials Project or the Crystallography Open Database and relaxing it with the learned potential PET-OMat", "space_group": "P4/mmm", "cell": {"a": 3.821, "c": 10.924}, "sites": [["Ba", "1a", 0, 0, 0], ["Y", "1d", 0.5, 0.5, 0.5], ["Co", "4i", 0, 0.5, 0.2825], ["P", "2g", 0, 0, 0.3877], ["P", "2h", 0.5, 0.5, 0.1777]]}}, "notes_on_the_results": {"notes": ["Another state ties with parallel spins, which are shown by convention.", "Through its 8 P, Ba shares faces with 4 Ba, edges with 4 Ba and 8 Co, and corners with 16 Co. Through its 8 P, Y shares faces with 4 Y, edges with 4 Y and 8 Co, and corners with 16 Co. Through its 4 P, Co shares edges with 2 Ba, 2 Y and 4 Co, and corners with 4 Ba, 4 Y and 4 Co (Co–P–Co 119 to 121°).", "The formation energy is relative to bcc Ba, hcp Y (ferromagnetic in r²SCAN, unlike the real metal; the moments lower that metal by about 40 meV per Y atom), ferromagnetic fcc Co (lower in r²SCAN than its usual form) and black P (measured enthalpies usually start from red P or else from white P, which lies higher).", "The magnetic order is undecided, since the lowest states are too close to rank with confidence."]}, "run_times": {"relaxation_and_ground_state": ["r²SCAN single point, 6 runs (10 atoms): from 12 s (300 k-points, light settings) to 53 s (300 k-points, spin-polarised, light settings) on 4 vCPUs (AMD EPYC), summing to 2.5 min.", "r²SCAN single point, 11 runs (spin-polarised): from 12 s (10 atoms, 800 k-points) to 40 s (20 atoms, 400 k-points) on 16 vCPUs (AMD EPYC), summing to 4.0 min.", "r²SCAN relaxation, 4 runs (spin-polarised): from 15 s (10 atoms, 256 k-points, 5 steps) to 51 s (20 atoms, 400 k-points, 5 steps) on 16 vCPUs (AMD EPYC), summing to 2.2 min.", "r²SCAN single point, 2 runs (10 atoms, 300 k-points, spin-polarised, light settings): 68 to 93 s each on 4 vCPUs (AMD EPYC).", "r²SCAN single point, 2 runs (20 atoms, 144 k-points, spin-polarised, light settings): 13 to 19 s each on 16 vCPUs.", "r²SCAN single point with band energies (10 atoms, 800 k-points, bands at 149 k-points, spin-polarised): 20 s on 16 vCPUs (AMD EPYC).", "Together these used 2.2 vCPU-hours."]}}